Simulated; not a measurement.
{"formula": "NbON", "space_group": "C2/m", "property": "relaxed structure and formation energy", "method": {"name": "r²SCAN", "program": "dft", "known_error": "On oxides and halides in our tests, it missed measured formation enthalpies by 0.07 eV per atom and volumes by 1% on average. Its competing phases and elements may have used any of our builds. Put on one zero, their energies agreed within 0.13 meV per atom in nine of ten, but about one magnetic run in fifty ended in another state."}, "notes": ["A learned potential took the relaxation's first steps, and DFT finished it. No distortion of lower symmetry was looked for, except any that an order of spins or orbitals brings, so the crystal may be unstable against one.", "The hull is built from a list of measured and predicted phases of these elements, in the same method. Most of those were relaxed by a learned potential and then loosely by DFT, which in a few left the potential's cell as it was.", "In our tests the cohesive energies of 22 transition metals missed by 0.4 eV per atom on average, and a compound carries its elements' errors in proportion.", "A label such as Nb1 counts that element's sites, in the structure's order.", "The formation energy is relative to bcc Nb, O₂ molecules and N₂ molecules.", "The gap in r²SCAN is typically 20 to 30% too narrow, by our tests."], "caution": "Some of these results are doubtful; see the notes after them.", "structure": {"cell": {"a": 12.651, "b": 3.953, "c": 6.713, "beta": 106.41}, "sites": [["Nb", "4i", 0.1014, 0, 0.2184], ["Nb", "4i", 0.2098, 0, 0.7966], ["O", "4i", 0.0572, 0, 0.8767], ["O", "4i", 0.1242, 0, 0.513], ["N", "4i", 0.2572, 0, 0.1426], ["N", "4i", 0.3604, 0, 0.7657]], "relaxed_in": "r²SCAN", "before_relaxation": {"source": "a calculated one from the Materials Project", "space_group": "C2/m", "cell": {"a": 12.774, "b": 4.009, "c": 6.837, "beta": 106.36}, "sites": [["Nb", "4i", 0.1042, 0, 0.213], ["Nb", "4i", 0.2085, 0, 0.7935], ["O", "4i", 0.0569, 0, 0.8761], ["O", "4i", 0.1283, 0, 0.509], ["N", "4i", 0.2593, 0, 0.1424], ["N", "4i", 0.361, 0, 0.7698]]}}, "values": {"formation_energy_eV_per_atom": -1.905, "energy_above_hull_meV_per_atom": 84, "cohesive_energy_eV_per_atom": 6.59, "band_gap_eV": 2.1, "gap_is_direct": false, "least_direct_gap_eV": 2.2, "density_g_per_cm3": 5.07, "volume_Å3_per_atom": 13.42, "magnetic_order": "none", "dimensions_of_bonding": 3, "is_polar": false, "nearest_neighbours_Å": {"Nb–O": 1.91, "Nb–N": 1.97}, "neighbours": {"Nb1": "3 O (2 at 1.92 and 1 at 2.20 Å) and 3 N (2 at 2.03 and 1 at 2.17 Å)", "Nb2": "2 O at 1.91 and 2.15 Å and 4 N (1 at 1.97, 2 at 2.04 and 1 at 2.23 Å) [NbO₂N₄ octahedron, uneven bonds, angles 75 to 103°]", "O1": "3 Nb (1 at 1.92, 1 at 2.15 and 1 at 2.20 Å)", "O2": "2 Nb at 1.91 and 1.92 Å (155° apart)", "N1": "4 Nb (2 at 2.04, 1 at 2.17 and 1 at 2.23 Å)", "N2": "3 Nb (1 at 1.97 and 2 at 2.03 Å)"}, "shortest_distances_of_other_pairs_Å": {"Nb–Nb": 3.12}, "lowest_mixture_of_other_formulas": [{"formula": "Nb3N5", "space_group": "Cmcm", "share_of_atoms": 0.533, "formation_energy_eV_per_atom": -1.075, "structure_is_from": "the Materials Project"}, {"formula": "Nb2O5", "space_group": "C2/c", "share_of_atoms": 0.467, "formation_energy_eV_per_atom": -2.889, "structure_is_from": "the Materials Project"}], "energy_above_that_mixture_meV_per_atom": 16}, "measured": ["Measured on NbNO (P21/c): band gap 2.1 eV (film).", "Measured on NbNO (P21/c): optical gap 2.1 eV (at an unstated temperature, on a film).", "Measured on NbNO (P21/c): volume 10.65 Å³/atom (diffraction)."], "notes_on_the_results": {"notes": ["Through its 3 O and 3 N, Nb1 shares edges with 4 Nb, and corners with 4 Nb (Nb–O/N–Nb 148 to 155°). Through its 2 O and 4 N, Nb2 shares edges with 5 Nb, and corners with 4 Nb (Nb–O/N–Nb 148 to 155°).", "The crystal lies 84 meV per atom above another structure of this formula, a measured one (COD 1525453) in space group P2_1/c. That structure has a formation energy of −1.989 eV per atom and 10.7 Å³ per atom, and is listed with 12 atoms in its primitive cell. On its own mesh of k-points, that structure's gap is 2.0 eV in r²SCAN.", "No moments survive from a start with parallel spins.", "The band gap is indirect, from the zone-boundary point k = (1, 0, −0.5) to a point near k = (0.85, 0, −0.22). At their nearest, the two edges' k-points lie 0.26 Å⁻¹ apart. The least direct gap lies at a point near k = (0.93, 0, −0.38). Here k is in the reciprocal axes of the conventional cell."]}, "run_times": {"relaxation_and_ground_state": ["The learned potential PET-MAD, first guess at the structure, which DFT may not use (12 atoms): 11 s on 4 vCPUs (Intel Xeon).", "r²SCAN single point, 2 runs (12 atoms): 12 s (72 k-points, spin-polarised) and 15 s (240 k-points) on 4 vCPUs (AMD EPYC).", "r²SCAN relaxation (12 atoms, 72 k-points, 9 steps): 6 s on 16 vCPUs (AMD EPYC).", "r²SCAN single point with band energies (12 atoms, 72 k-points, bands at 138 k-points): 6 s on 16 vCPUs (AMD EPYC).", "r²SCAN single point with band energies, 2 runs (12 atoms, 72 k-points): 9 s (bands at 20 k-points) and 11 s (bands at 51 k-points) on 4 vCPUs (AMD EPYC).", "Together these used 7.1 vCPU-minutes."]}}